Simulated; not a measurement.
{"formula": "KClO4", "space_group": "Pnma", "property": "the electronic and static permittivities, Born charges and optical vibrations at Γ", "method": {"name": "the dielectric response, starting from the crystal as relaxed in LDA", "program": "our DFT code", "run_in": "LDA", "as_run": ["Our DFT code calculated the response to a field and the vibrations at Γ by perturbation theory in LDA, for the relaxed crystal."], "by_quantity": ["birefringence: LDA, of the electrons alone, at long wavelengths; in size", "refractive index: LDA, of the electrons alone, at long wavelengths"], "in_general": "Perturbation theory gives the electronic permittivity and, except in most magnets, the Born charges. Where it can't take the ground state's functional, another stands in. Harmonic vibrations give the ions' part. Against measurements, r²SCAN's electronic permittivity was typically 5% off (HSE06's 2%), at worst 31% high or 66% low, and the top frequency 3%. Across 120 crystals, r²SCAN's static permittivity was typically 4% off below 20, and 21% above. Our DFT code gives the electrons' response and force constants. A repeat uses VASP. Our own scripts take slopes where runs give only forces or Berry phases, impose symmetry and sum rules, find the modes, and apply Gonze and Lee's formulas."}, "notes": ["Our DFT code calculated the response to a field and the vibrations at Γ by perturbation theory in LDA, for the relaxed crystal."], "values": {"electronic_permittivity": 2.43, "static_permittivity": 6.0, "refractive_index": 1.558, "birefringence": 0.004, "lowest_optical_vibration_at_Γ_in_cm⁻¹": 52, "highest_vibration_at_Γ_without_the_longitudinal_shift_in_cm⁻¹": 1202, "highest_vibration_at_Γ_with_the_longitudinal_shift_in_cm⁻¹": 1212}, "structure": {"cell": {"a": 8.503, "b": 5.45, "c": 6.999}, "sites": [["K", "4c", 0.1802, 0.25, 0.159], ["Cl", "4c", 0.071, 0.25, 0.6876], ["O", "4c", 0.2005, 0.25, 0.554], ["O", "4c", 0.4232, 0.25, 0.9121], ["O", "8d", 0.0817, 0.0341, 0.8081]], "relaxed_in": "LDA", "starting_structure": "a measured one from the Crystallography Open Database"}, "notes_on_the_results": {"notes": ["Electronic permittivity ε∞, with the ions held: 2.43 along a, 2.43 along b and 2.42 along c, with a mean of 2.43. Well below the gap and above the vibrations, the mean gives a refractive index of 1.558, and the birefringence is 0.004.", "Born charges in e, as means over directions: K +1.27, Cl +3.35, O1 −1.13 (principal values −1.84, −0.79 and −0.76), O2 −1.12 (principal values −1.95, −0.73 and −0.69), O3 −1.18 (principal values −1.96, −0.81 and −0.77).", "Static permittivity, with the ions free and the cell held: 5.23 along a, 7.51 along b and 5.24 along c, with a mean of 5.99. Of the 3.57 that the ions add to the mean, 1.16 comes from the vibration at 63 cm⁻¹ (kinetic energy 70% O and 26% K), 0.39 from that at 64 cm⁻¹ (85% O and 11% K) and 0.37 from that at 172 cm⁻¹ (60% K and 31% O). The polar vibrations' mean frequency, weighted by what each adds and taken over inverse squares, is 85 cm⁻¹.", "Optical vibrations at Γ, without the longitudinal shift, run from 52 to 1202 cm⁻¹, and number 69. The lowest one's kinetic energy is 67% O, 17% Cl and 16% K, and the highest one's 56% O and 44% Cl. With the field that a long polar wave brings, the highest frequency in any direction is 1212 cm⁻¹."]}, "run_times": {"this_calculation": ["Our DFT code, LDA DFPT Γ-point phonons, permittivity and Born charges with their ground state (24 atoms, 36 k-points, further k-points of its own for the field's response): 20 s on 16 vCPUs (AMD EPYC)."]}}